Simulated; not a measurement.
{"formula": "Hf2CN", "space_group": "R-3m", "property": "phonon spectrum", "method": {"name": "harmonic phonons by finite displacements in r²SCAN", "program": "The DFT code for the forces and phonopy 4.13 for the interpolation, with our own scripts for the force constants and sums", "known_error": "In our tests on crystals that r²SCAN makes metals without moments, the entropy at 298 K was typically 2% from the measured one and at worst 13% too low (13 crystals), the highest optical frequency at Γ, without any longitudinal shift, typically 4% and at worst 14% (14), and the zone's boundary wasn't tested."}, "notes": ["The force constants are from frozen waves at 8 distinct wavevectors, on a superlattice that is at least 12 Å across.", "The electrons are smeared by 0.15 eV, which weakens any anomaly that comes from the Fermi surface.", "The sums over the modes are given whether or not the crystal survives to each temperature, and leave out anharmonicity, thermal expansion and the electrons' part.", "The k-points can move a metal's low modes far: in our tests a denser mesh raised one by half in one metal, and made a large imaginary one real in another.", "An instability that the Fermi surface causes between the calculated wavevectors could be missed, as could a weak one to a uniform strain.", "The Debye temperature is that of a Debye spectrum with the same mean frequency, and can lie far from the usual one, which rests on the sound waves.", "The dispersion's lines are in the reciprocal axes of the conventional cell, and run from Γ up to the wave that doubles the primitive cell. A point with * is interpolated, which is least sure for the lowest branches, and can make a real mode imaginary.", "Wavevectors q are in the reciprocal axes of the conventional cell.", "The values leave out spin–orbit coupling."], "caution": "The crystal's structure or ground state is in some doubt; see the notes after the results.", "structure": {"cell": {"a": 3.242, "c": 15.892}, "sites": [["Hf", "6c", 0, 0, 0.2514], ["C", "3a", 0, 0, 0], ["N", "3b", 0, 0, 0.5]], "relaxed_in": "r²SCAN", "starting_structure": "a calculated one from the Materials Project"}, "values": {"has_imaginary_modes": false, "highest_frequency_cm-1": 674, "optical_frequencies_at_gamma_cm-1": [122, 122, 220, 444, 444, 484, 591, 591, 660], "frequencies_at_zone_boundary_cm-1": {"q = (0, 0, 3/2)": [87, 87, 109, 109, 145, 166, 441, 441, 498, 581, 581, 608], "q = (0, 1/2, 1)": [122, 125, 155, 156, 186, 224, 465, 473, 497, 592, 598, 674], "q = (1/2, 0, 1/2)": [141, 141, 145, 147, 194, 194, 467, 489, 495, 588, 595, 653]}, "dispersion_cm-1": {"(ζ, 0, 0)": {"ζ = 0": [0, 0, 0, 122, 122, 220, 444, 444, 484, 591, 591, 660], "ζ = 3/8*": [114, 123, 146, 172, 181, 185, 462, 482, 488, 593, 594, 637], "ζ = 3/4": [108, 113, 118, 133, 151, 187, 440, 440, 476, 578, 583, 613], "ζ = 9/8*": [74, 83, 108, 127, 134, 187, 440, 444, 488, 577, 584, 616], "ζ = 3/2": [122, 125, 155, 156, 186, 224, 465, 473, 497, 592, 598, 674]}, "(ζ, ζ, 0)": {"ζ = 0": [0, 0, 0, 122, 122, 220, 444, 444, 484, 591, 591, 660], "ζ = 1/6*": [95, 101, 141, 155, 159, 191, 451, 468, 480, 590, 607, 607], "ζ = 1/4": [114, 147, 157, 171, 172, 184, 459, 476, 485, 590, 606, 633], "ζ = 1/3*": [137, 144, 158, 174, 180, 190, 476, 481, 499, 594, 622, 626], "ζ = 1/2": [122, 125, 155, 156, 186, 224, 465, 473, 497, 592, 598, 674]}, "(0, 0, ζ)": {"ζ = 0": [0, 0, 0, 122, 122, 220, 444, 444, 484, 591, 591, 660], "ζ = 3/8*": [30, 30, 44, 121, 121, 216, 443, 443, 485, 589, 589, 653], "ζ = 3/4*": [57, 57, 85, 118, 118, 202, 442, 442, 489, 586, 586, 637], "ζ = 9/8*": [77, 77, 113, 113, 122, 183, 441, 441, 495, 582, 582, 617], "ζ = 3/2": [87, 87, 109, 109, 145, 166, 441, 441, 498, 581, 581, 608]}}, "density_of_states": {"bin_width_cm-1": 40, "percent_of_modes": [0, 1, 8, 23, 15, 2, 0, 0, 0, 0, 1, 14, 10, 0, 14, 9, 3]}, "mean_frequency_cm-1": 343, "mean_frequency_by_element_cm-1": {"Hf": 150, "C": 598, "N": 473}, "debye_temperature_of_the_mean_frequency_K": 658, "widest_gap_cm-1": 211, "branch_groups": [{"branches": 6, "range_cm-1": [0, 224], "kinetic_energy_percent": {"Hf": 99}}, {"branches": 3, "range_cm-1": [435, 503], "kinetic_energy_percent": {"N": 96}}, {"branches": 3, "range_cm-1": [572, 674], "kinetic_energy_percent": {"C": 96}}], "zero_point_energy_meV_per_atom": 63.8, "vibrational_free_energy_meV_per_atom": {"50 K": 64, "100 K": 62, "200 K": 51, "298 K": 33, "600 K": -58, "1000 K": -235}, "vibrational_entropy_J_per_K_mol_atoms": {"50 K": 1.3, "100 K": 5.7, "200 K": 14.1, "298 K": 21.1, "600 K": 36.2, "1000 K": 48.3}, "isochoric_heat_capacity_J_per_K_mol_atoms": {"50 K": 3.7, "100 K": 9.1, "200 K": 15.5, "298 K": 19.3, "600 K": 23.2, "1000 K": 24.3}, "isochoric_specific_heat_at_298_K_J_per_g_K": 0.201, "mean_on_site_force_constant_N_per_m": {"Hf": 258, "C": 255, "N": 186}, "rms_displacement_along_one_axis_at_298_K_Å": {"Hf": 0.05, "C": 0.057, "N": 0.061}, "rms_displacement_along_one_axis_at_0_K_Å": {"Hf": 0.026, "C": 0.049, "N": 0.051}, "rms_displacement_by_axis_at_298_K_Å": {"Hf": {"c": 0.049, "perpendicular to c": 0.05}, "C": {"c": 0.058, "perpendicular to c": 0.057}, "N": {"c": 0.059, "perpendicular to c": 0.061}}}, "ground_state": {"method": "r²SCAN", "program": "dft", "energy_above_hull_meV_per_atom": 9, "magnetic_order": "none"}, "notes_on_the_results": {"notes": ["The zone's boundary is listed only where a wave doubles the cell. The softest mode there has 98% of its kinetic energy on Hf, and moves the atoms mostly perpendicular to c. Hf moves furthest.", "The remaining notes are on the crystal's structure and ground state.", "The crystal lies 9 meV per atom above another structure of this formula, one from our own calculations in space group I4_1/amd."]}, "run_times": {"this_property": ["r²SCAN single point (4 atoms, 3,136 k-points): 26 s on 4 vCPUs (Intel Xeon).", "r²SCAN single point, 33 runs: from 27 s (4 atoms, 3,136 k-points) to 3.2 min (16 atoms, 784 k-points) on 16 vCPUs, summing to 53 min.", "phonopy, phonon spectrum and thermal properties from given force constants (4 atoms): 2 s on 4 vCPUs (AMD EPYC).", "phonopy, phonon density of states from given force constants (4 atoms): 1 s on 4 vCPUs (AMD EPYC).", "phonopy, phonon dispersion from given force constants (4 atoms): 2 s on 4 vCPUs (AMD EPYC).", "Together these used 14 vCPU-hours."]}}